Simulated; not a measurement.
{"subject": "Diffusion of S along the Σ3 (111)[1-10] symmetric tilt boundary of Mo (bcc)", "series": ["Solutes and the host's own atoms diffusing along the Σ3 (111)[1-10] symmetric tilt boundary of Mo (bcc), in which the moving element changes", "Diffusion of S along grain boundaries of Mo (bcc), in which the boundary changes", "Diffusion of S along the Σ3 (111)[1-10] symmetric tilt boundary of metals, in which the host changes"], "method": "Plane-wave PAW r²SCAN, at a cutoff of 450 eV, with no spin–orbit coupling, zero-point energy, tunnelling or entropy. The periodic cell has 120 sites and one defect, 8.9 Å from its images. Its size is fixed, as are the atoms at its second boundary, 13.9 Å away. The perfect crystal's cell has 128 sites, and meshes that are about as dense. A learned potential proposed the defect's forms and the hops between them, some of several atoms at once, within about 4.5 Å of the boundary. An optimiser of ours then relaxed on r²SCAN's forces the forms that might be lowest, and the forms and saddles of the lowest routes, aiming at 0.03 eV/Å, on 6 k-points and with a Gaussian smearing of 0.25 eV. Those runs had no spin. It passed by those of the host's hops that the potential, corrected by the case's DFT results, put about 0.3 eV or more under their route's top. Hops in which atoms pass from site to site in a ring round the cell were left out. Each relaxed hop was traced from end to end, in steps that move no atom by more than about 1 Å, so a short one may have no points but its ends and its top. No frequencies were calculated. Each energy is a single point on 30 k-points, with a search for lower electronic states, extrapolated from a smearing of 0.15 eV. There the program solves a few k-points and interpolates to the rest, and the search's trials take a coarser mesh. The other methods are such single points on r²SCAN's deciding structures, on 30 k-points, scaled to their own volume of Mo: PBEsol (300 eV, lengths × 0.9932) and RPBE (300 eV, lengths × 1.008). Lengths, charges and moments are r²SCAN's. A route is a chain of hops that carries S on without end, at least partly along the named direction, and its migration barrier is its highest point over that defect's lowest form. A guest and its vacancy or extra atom travel together, within about half the cell's width, so routes on which they part are left out. Each activation energy counts from the lowest state in its own cell, so where the boundary binds the mover it can have a higher one than the crystal and still carry more. An activation energy adds the cost of forming that defect from the lowest state of S in the same cell, with the host's atoms taken from or given to the perfect crystal.", "known_errors": "In random cases without a gap, a second search, twice as hard and on another potential, changed the easiest direction's value by 0.03 eV on average (2% of the mean value), and by over 0.1 eV in 4 of 32, and the other direction's by 0.02 eV on average (1% of the mean value), and by over 0.1 eV in 3 of 32. In tests, mostly of metals' grain boundaries, a new search in a cell of about twice the area changed the easiest direction's value by 0.15 eV on average (8% of the mean value), and by over 0.1 eV in 7 of 12, and the other direction's by 0.13 eV on average (6% of the mean value), and by over 0.1 eV in 3 of 11. One ordered boundary or interface at 0 K isn't a real one, which is more disordered and has many routes.", "lab_check": "This sort missed its lab check, of activation energies in metals. Differences between guests in one metal were off by 0.41 eV, or 148% of their measured size. Differences between metals' self-diffusion were off by 0.50 eV, or 54% of their measured size. Most guests' measurements are of the triple product, which includes segregation, and were compared with the route's top over the guest in the perfect crystal. The median of three of our higher-energy boundaries stood for a polycrystal. Each was taken in its easiest direction, though a real polycrystal needs the harder ones too.", "clean_boundary": {"method": "r²SCAN", "crystal": "bcc", "sigma": 3, "disorientation_deg": 60.0, "energy_J_m2": 2.026, "excess_volume_A": 0.26, "work_of_separation_J_m2": 4.41, "roomiest_hole_radius_A": 2.1, "roomiest_hole_radius_in_the_bulk_A": 1.76, "repeat_in_coincidence_cells": 1, "found_by": "A search of 2,861 trials on interatomic potentials, ranked by the learned PET-MAD, varied the grains' slide, the boundary's number of atoms and its repeat, at the crystal's composition. r²SCAN relaxed the lowest candidates, and this is the lowest of those that ended soundly, or the simplest that ties with it. Another form lies within 3% of its energy."}, "in_the_perfect_crystal": [{"defect": "S on a site", "searched": {"PET-MAD": {"starts": 5, "forms": 1}, "r²SCAN": {"forms": 1}}, "forms": [{"form": "A", "S": {"neighbours_A": {"Mo": [2.55, 2.57, 2.59, 2.61, 2.82, 2.85, 2.87, 2.9, 2.97, 3.16, 3.17]}, "next_atom_beyond_those_A": 3.2, "Voronoi_volume_A3": 15.5, "from_the_nearest_Mo_site_A": 0.23, "Bader_charge_e": -1.05}, "over_the_lowest_form_eV": {"r²SCAN": 0.0}}], "lowest_form_over_the_lowest_state_of_S_here_eV": {"r²SCAN": 0.0, "PBEsol": 0.0, "RPBE": 0.0}}, {"defect": "S in place of Mo, with one Mo vacancy", "not_calculated": "The learned potential put this defect's forms, and any routes that it found, over 1 eV above another's."}, {"defect": "S as an interstitial, or on a site beside an interstitial Mo atom", "searched": {"PET-MAD": {"starts": 35, "forms": 1, "paths": 18}, "r²SCAN": {"forms": 1, "paths": 1}}, "forms": [{"form": "A", "S": {"neighbours_A": {"Mo": [2.14, 2.14, 2.3, 2.3, 2.3, 2.3]}, "next_atom_beyond_those_A": 3.56, "Voronoi_volume_A3": 11.3, "from_the_nearest_Mo_site_A": 1.57, "Bader_charge_e": -1.26}, "over_the_lowest_form_eV": {"r²SCAN": 0.0}}], "lowest_form_over_the_lowest_state_of_S_here_eV": {"r²SCAN": 2.59, "PBEsol": 2.84, "RPBE": 2.5}, "main_hops": [{"hop": 1, "between_forms": ["A", "A"], "atoms_that_move_A": [["S", 1.58]], "S_at_the_top": {"neighbours_A": {"Mo": [2.15, 2.15, 2.18, 2.23]}, "next_atom_beyond_those_A": 2.58, "Voronoi_volume_A3": 12.0, "Bader_charge_e": -1.17}, "top_over_its_two_ends_eV": {"r²SCAN": [0.31, 0.31]}, "top_over_the_lowest_form_eV": {"r²SCAN": 0.31}}], "lowest_route_in_any_direction": {"hops_in_a_repeat": 2, "repeat_A": 3.15, "highest_hop": 1, "migration_barrier_eV": {"r²SCAN": 0.31, "PBEsol": 0.27, "RPBE": 0.25}}}], "structures": {"of": "S as an interstitial, or on a site beside an interstitial Mo atom, at the boundary, relaxed in r²SCAN", "cell_A": [[8.9117, 0.0, 0.0], [4.4559, 7.7178, 0.0], [0.0, 0.0, 27.8113]], "boundary_at_z_A": 13.91, "symbols": "Mo Mo Mo Mo Mo Mo Mo Mo Mo Mo Mo Mo Mo Mo Mo Mo Mo Mo Mo Mo Mo Mo Mo Mo Mo Mo Mo Mo Mo Mo Mo Mo Mo Mo Mo Mo Mo Mo Mo Mo Mo Mo Mo Mo Mo Mo Mo Mo Mo Mo Mo Mo Mo Mo Mo Mo Mo Mo Mo Mo Mo Mo Mo Mo Mo Mo Mo Mo Mo Mo Mo Mo Mo Mo Mo Mo Mo Mo Mo Mo Mo Mo Mo Mo Mo Mo Mo Mo Mo Mo Mo Mo Mo Mo Mo Mo Mo Mo Mo Mo Mo Mo Mo Mo Mo Mo Mo Mo Mo Mo Mo Mo Mo Mo Mo Mo Mo Mo Mo Mo S", "lowest_form_A": [[3.34, 1.93, 0.01], [1.06, 0.78, 1.22], [5.52, 3.34, 1.92], [5.62, 3.09, 25.91], [1.17, 0.51, 26.6], [5.57, 5.79, 0.01], [3.29, 4.64, 1.22], [7.74, 7.2, 1.92], [7.85, 6.95, 25.91], [3.4, 4.37, 26.6], [7.8, 1.93, 0.01], [5.51, 0.78, 1.22], [9.97, 3.34, 1.92], [10.08, 3.09, 25.91], [5.63, 0.51, 26.6], [10.03, 5.79, 0.01], [7.74, 4.64, 1.22], [12.2, 7.2, 1.92], [12.31, 6.95, 25.91], [7.85, 4.37, 26.6], [3.29, 2.06, 2.84], [1.06, 0.77, 3.78], [5.52, 3.35, 4.66], [3.29, 2.05, 5.56], [1.07, 0.75, 6.49], [5.53, 3.35, 7.36], [3.27, 2.05, 8.29], [1.08, 0.72, 9.26], [5.53, 3.36, 9.97], [3.39, 1.9, 11.22], [1.14, 0.54, 13.16], [5.59, 3.18, 12.44], [3.35, 1.84, 14.12], [5.6, 3.13, 15.04], [1.14, 0.54, 15.91], [3.37, 1.83, 16.83], [5.61, 3.12, 17.74], [1.15, 0.53, 18.64], [3.38, 1.82, 19.55], [5.61, 3.1, 20.45], [1.16, 0.52, 21.35], [3.39, 1.81, 22.26], [5.62, 3.09, 23.17], [1.16, 0.52, 24.05], [3.4, 1.8, 24.98], [5.52, 5.92, 2.84], [3.29, 4.62, 3.78], [7.74, 7.19, 4.65], [5.52, 5.92, 5.57], [3.3, 4.62, 6.49], [7.76, 7.19, 7.36], [5.53, 5.91, 8.34], [3.29, 4.59, 9.25], [7.76, 7.13, 9.94], [5.56, 5.78, 11.21], [1.11, 5.56, 11.27], [7.8, 6.97, 12.44], [5.6, 5.7, 14.08], [7.83, 6.98, 15.04], [3.38, 4.4, 15.91], [5.6, 5.69, 16.82], [7.83, 6.96, 17.74], [3.38, 4.39, 18.64], [5.61, 5.68, 19.55], [7.84, 6.96, 20.45], [3.39, 4.38, 21.35], [5.62, 5.66, 22.26], [7.85, 6.95, 23.17], [3.39, 4.38, 24.05], [5.62, 5.66, 24.98], [7.74, 2.06, 2.84], [5.52, 0.76, 3.77], [9.98, 3.34, 4.66], [7.75, 2.06, 5.56], [5.52, 0.77, 6.4], [9.98, 3.32, 7.37], [7.78, 2.05, 8.29], [5.53, 0.85, 9.01], [9.99, 3.25, 9.96], [7.73, 1.9, 11.22], [5.6, 0.6, 13.36], [10.05, 3.07, 12.41], [7.84, 1.84, 14.11], [10.05, 3.11, 15.03], [5.6, 0.55, 15.99], [7.83, 1.83, 16.83], [10.06, 3.11, 17.74], [5.61, 0.53, 18.65], [7.84, 1.82, 19.55], [10.07, 3.1, 20.45], [5.62, 0.52, 21.35], [7.84, 1.81, 22.26], [10.08, 3.09, 23.17], [5.62, 0.52, 24.05], [7.85, 1.8, 24.98], [9.97, 5.92, 2.84], [7.75, 4.62, 3.78], [12.21, 7.19, 4.65], [9.98, 5.91, 5.56], [7.75, 4.62, 6.5], [12.21, 7.19, 7.36], [9.98, 5.86, 8.29], [7.77, 4.59, 9.25], [12.21, 7.13, 9.93], [3.36, 4.41, 13.17], [7.83, 4.41, 13.17], [12.29, 6.97, 12.42], [10.05, 5.66, 14.13], [12.28, 6.98, 15.04], [7.82, 4.4, 15.91], [10.06, 5.68, 16.83], [12.3, 6.96, 17.74], [7.84, 4.39, 18.64], [10.07, 5.68, 19.55], [12.3, 6.96, 20.45], [7.84, 4.38, 21.35], [10.07, 5.66, 22.26], [12.3, 6.95, 23.17], [7.85, 4.38, 24.05], [10.08, 5.66, 24.98], [10.0, 7.9, 11.14]], "top_of_the_easiest_route_A": [[3.34, 1.93, 0.01], [1.06, 0.78, 1.22], [5.52, 3.34, 1.92], [5.62, 3.09, 25.91], [1.17, 0.51, 26.6], [5.57, 5.79, 0.01], [3.29, 4.64, 1.22], [7.74, 7.2, 1.92], [7.85, 6.95, 25.91], [3.4, 4.37, 26.6], [7.8, 1.93, 0.01], [5.51, 0.78, 1.22], [9.97, 3.34, 1.92], [10.08, 3.09, 25.91], [5.63, 0.51, 26.6], [10.03, 5.79, 0.01], [7.74, 4.64, 1.22], [12.2, 7.2, 1.92], [12.31, 6.95, 25.91], [7.85, 4.37, 26.6], [3.29, 2.07, 2.83], [1.06, 0.79, 3.77], [5.51, 3.37, 4.65], [3.29, 2.1, 5.55], [1.06, 0.81, 6.49], [5.51, 3.39, 7.34], [3.3, 2.06, 8.28], [1.09, 0.81, 9.22], [5.41, 3.37, 9.93], [3.33, 1.84, 11.19], [1.16, 0.41, 13.21], [5.56, 2.99, 12.46], [3.37, 1.7, 14.12], [5.6, 3.01, 15.05], [1.14, 0.44, 15.91], [3.38, 1.73, 16.84], [5.6, 3.02, 17.75], [1.15, 0.46, 18.66], [3.38, 1.75, 19.55], [5.61, 3.04, 20.46], [1.16, 0.47, 21.35], [3.39, 1.77, 22.27], [5.62, 3.06, 23.17], [1.16, 0.5, 24.05], [3.4, 1.78, 24.98], [5.52, 5.94, 2.84], [3.29, 4.65, 3.77], [7.75, 7.24, 4.66], [5.52, 5.96, 5.56], [3.3, 4.67, 6.48], [7.75, 7.27, 7.35], [5.5, 5.98, 8.3], [3.31, 4.7, 9.25], [7.76, 7.2, 9.96], [5.67, 5.69, 11.22], [1.0, 5.7, 11.22], [7.82, 6.89, 12.44], [5.59, 5.57, 14.13], [7.83, 6.89, 15.06], [3.37, 4.28, 15.93], [5.6, 5.59, 16.84], [7.83, 6.89, 17.74], [3.38, 4.32, 18.66], [5.61, 5.61, 19.55], [7.84, 6.9, 20.46], [3.39, 4.33, 21.35], [5.62, 5.62, 22.27], [7.85, 6.92, 23.17], [3.39, 4.36, 24.05], [5.62, 5.64, 24.98], [7.74, 2.08, 2.84], [5.53, 0.79, 3.77], [9.98, 3.37, 4.65], [7.75, 2.1, 5.57], [5.54, 0.81, 6.49], [10.0, 3.39, 7.34], [7.76, 2.12, 8.31], [5.52, 0.8, 9.22], [10.12, 3.38, 9.92], [7.79, 3.18, 11.01], [5.57, 0.4, 13.21], [10.07, 3.0, 12.45], [7.83, 1.71, 14.13], [10.05, 3.01, 15.05], [5.61, 0.44, 15.91], [7.83, 1.73, 16.85], [10.06, 3.02, 17.75], [5.61, 0.46, 18.66], [7.84, 1.75, 19.55], [10.07, 3.04, 20.46], [5.61, 0.48, 21.35], [7.84, 1.77, 22.26], [10.08, 3.06, 23.17], [5.62, 0.5, 24.05], [7.85, 1.78, 24.98], [9.97, 5.94, 2.84], [7.75, 4.65, 3.76], [12.2, 7.24, 4.66], [9.98, 5.96, 5.56], [7.75, 4.68, 6.43], [12.21, 7.25, 7.36], [10.02, 5.98, 8.29], [7.76, 4.76, 9.0], [12.21, 7.2, 9.93], [3.36, 4.2, 13.14], [7.82, 4.38, 13.32], [12.28, 6.62, 12.44], [10.06, 5.57, 14.12], [12.28, 6.83, 15.06], [7.83, 4.3, 15.96], [10.06, 5.59, 16.84], [12.29, 6.88, 17.75], [7.84, 4.31, 18.66], [10.06, 5.61, 19.55], [12.3, 6.9, 20.46], [7.84, 4.34, 21.35], [10.07, 5.62, 22.27], [12.3, 6.92, 23.17], [7.85, 4.36, 24.05], [10.08, 5.64, 24.98], [12.26, 8.8, 11.82]]}, "run_times": ["search for forms and paths on the learned potential PET-MAD, 12 runs (120 to 129 atoms): 3 to 713 s each on 8 vCPUs (AMD EPYC, Intel Xeon).", "search for forms and paths on the learned potential PET-MAD, 2 runs (119 to 121 atoms): 2,780 to 4,157 s each on 16 vCPUs (AMD EPYC, Intel Xeon).", "force constants on the learned potential PET-MAD, from which DFT's optimiser starts, 7 runs (120 to 121 atoms): 31 to 76 s each on 8 vCPUs (AMD EPYC).", "r²SCAN relaxations of forms, paths and saddles in the DFT code, 8 runs (120 to 121 atoms): 15 to 128 s each on one H100.", "r²SCAN single point, with a search for lower electronic states, in the DFT code, 11 runs (120 to 129 atoms): 33 to 56 s each on one H100.", "PBEsol stresses of the perfect crystal, for its lattice, in the DFT code (1 atoms): 5 s on 16 vCPUs (AMD EPYC).", "PBEsol single point, with a search for lower electronic states, in the DFT code, 10 runs (120 to 129 atoms): 20 to 25 s each on one H100.", "RPBE stresses of the perfect crystal, for its lattice, in the DFT code (1 atoms): 4 s on 16 vCPUs (AMD EPYC).", "RPBE single point, with a search for lower electronic states, in the DFT code, 10 runs (120 to 129 atoms): 16 to 26 s each on one H100.", "r²SCAN single point, with a search for lower electronic states, in the DFT code, 2 runs (120 to 128 atoms): 265 to 537 s each on 16 vCPUs (AMD EPYC).", "PBEsol single point, with a search for lower electronic states, in the DFT code, 2 runs (120 to 128 atoms): 143 to 201 s each on 16 vCPUs (AMD EPYC).", "RPBE single point, with a search for lower electronic states, in the DFT code, 2 runs (120 to 128 atoms): 108 to 193 s each on 16 vCPUs (AMD EPYC).", "r²SCAN relaxations of forms, paths and saddles in the DFT code, 3 runs (128 to 129 atoms): 614 to 1,434 s each on 8 vCPUs (AMD EPYC, AMD EPYC 9755)."]}